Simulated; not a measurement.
{"formula": "CaPb2RuO6", "space_group": "R-3", "property": "magnetic ground state among collinear orders", "method": {"name": "r²SCAN", "program": "dft", "known_error": "On oxides and halides that come out as metals without a U in our tests, it told rightly whether a magnet has a net moment or is an antiferromagnet in 25 of 44, and gave moments to 32 of 38 that have no magnetic order. Its competing phases and elements may have used any of our builds. Put on one zero, their energies agreed within 0.13 meV per atom in nine of ten, but about one magnetic run in fifty ended in another state."}, "notes": ["The moments are spins alone, and a site's is that within a sphere whose radius is about 0.4 of its atom's shortest bond. That holds only a third to three quarters of a 4d or 5d ion's spin.", "The values with spin–orbit coupling rest on a further run, with no atom moved and the spins started along c. All the others leave it out.", "The polarisation is averaged over about 0.1 eV.", "Without a U, r²SCAN can turn an insulating oxide or halide with moments into a metal.", "The magnetic orders were compared without spin–orbit coupling, which is strong on Ru, and can change which is lowest.", "r²SCAN can give a metal moments that are too large, or that the real one lacks, and can choose the wrong order."], "caution": "Some of these results are doubtful; see the notes after them.", "values": {"magnetic_order": "ferromagnetic", "kind_of_order_is_decided_in_this_method": true, "net_moment_μB_per_formula_unit": 2.0, "magnetisation_T": 0.17, "site_moments_μB": {"Ru": 1.2, "O": 0.05}, "spin_polarisation_at_fermi_level_percent": 100, "whole_band_gap_of_the_insulating_spin_eV": 0.47, "with_spin_orbit": {"sizes_of_spin_moments_μB": {"Ru": 1.19}, "net_spin_moment_μB_per_formula_unit": 1.99}, "without_it_on_the_same_k_points": {"sizes_of_spin_moments_μB": {"Ru": 1.2}, "net_spin_moment_μB_per_formula_unit": 2.0}, "list_of_orders": [{"order": "parallel spins", "energy_meV_per_magnetic_atom": 0}, {"order": "spins opposed in half of the Ru–Ru pairs at 5.67 Å", "energy_meV_per_magnetic_atom": 12.2}, {"order": "spins opposed in 1/3 of the Ru–Ru pairs at 5.67 Å", "energy_meV_per_magnetic_atom": 52}, {"order": "spins opposed in all of the Ru–Ru pairs at 5.67 Å", "energy_meV_per_magnetic_atom": 55}]}, "structure": {"cell": {"a": 5.936, "c": 13.541}, "sites": [["Ca", "3a", 0, 0, 0], ["Pb", "6c", 0, 0, 0.2648], ["Ru", "3b", 0, 0, 0.5], ["O", "18f", 0.0493, 0.4368, 0.2513]], "relaxed_in": "r²SCAN", "starting_structure": "a calculated one, made by putting other elements into a structure from the Materials Project or the Crystallography Open Database and relaxing it with the learned potential PET-OMat"}, "ground_state": {"method": "r²SCAN", "program": "dft", "energy_above_hull_meV_per_atom": 36}, "notes_on_the_results": {"notes": ["By their coarse meshes of k-points, the list's energies can be several meV off.", "This is the lowest state found from eight collinear starts. The list's distances and energies, per Ru, are from rougher runs with fewer k-points, on the structure relaxed from parallel spins. With the two compared states relaxed and with the full k-points, the best other state lies 5.9 meV per Ru higher. The best other state turns over less often than the simplest orders do, as with two layers up and two down, or unevenly, as with one spin in four. Against parallel spins, the lowest of the simplest lies at +49 meV per Ru with the full k-points. The list leaves out further states, from +80 up.", "The Ru ions lie on a symmetry axis and, by a rough count from the net moment, may have their d level partly filled. Uniform strains that split it led to no clearly lower state, but no run started from a Jahn–Teller distortion that alternates from ion to ion. So r²SCAN could have missed a gap that needs such a distortion, or an order of the orbitals or charges.", "It is a half-metal, with its gap in the minority spin."]}}